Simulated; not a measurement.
{"material": "amorphous SiO₂/largely crystalline HfO₂ with an oxide layer of 75% Lu and 25% Ge", "family": "dipole layers between amorphous silica and largely crystalline hafnia", "design": {"dopant": "Ge", "codopant": "Lu", "share": 75}, "added_cations_1e14_per_cm2": {"Ge": 1.81, "Lu": 5.44}, "method": "Learned potentials made this structure. NEP89 quenched the two films, and PET-MAD relaxed them, and then, with every mass set to 25 u, melted the middle of the stack at 5000 K, held it at 3200 K for 4.5 ps, cooled it to 1400 K in 9 ps and then to 100 K, and relaxed it. r²SCAN at 500 eV (PAW, Γ point, dipole correction) then relaxed it for up to 12 steps, towards 0.12 eV/Å. Atoms tagged 0 stayed where the potentials put them, and those tagged 2 moved as one body. The undoped stacks' and crystalline oxides' values were calculated beforehand in the DFT code, with the same PAW files. A threshold shift is the vacuum step of a blank, which is the same stack with a layer of HfO₂, less this stack's.", "check_against_measurements": "This method missed its check: for six elements, differences between mean shifts were 0.32 V off, where 0.25 was allowed and predicting no change gives 0.44. That supports a large change's direction, and not its size. The other quantities are unchecked. No measured shift was compared for Ge. No measured shift was compared for Lu.", "limits": "There is no silicon channel, gate metal or fixed charge, and the layer was put at the interface by hand. The potentials have no explicit long-range electrostatics. PET-MAD's energies favour large dipoles more than r²SCAN's do, so it probably exaggerates differences between layers. The slab's free faces can set its gap. The melt's height is fixed by an assumed volume for each oxide, which the added thickness mostly repeats.", "note": "This is one small glass. Its step scatters from glass to glass by 0.6 to 1.2 V, depending on the layer, so only the mean of many is a prediction. A state's shares are as the DFT code divides it among the atoms, and another division would give other shares.", "zero_of_the_shifts": "The blank only adds HfO₂ to HfO₂, which should shift nothing, yet its vacuum step lies 0.26 ± 0.05 V from that of the stack with no layer, for an unknown cause. So the zero of these shifts is unsure by about that much, and those from the blank were mostly more negative than the measured ones. This layer's mean shift is negative from the blank and positive from the stack with no layer, so the calculation doesn't show which way it moves a threshold.", "threshold_shift_of_all_cells_V": {"mean": -0.256, "standard_error": 0.082, "cells": 127, "mean_from_the_stack_with_no_layer": 0.015}, "r2SCAN": {"vacuum_step_hafnia_less_silica_eV": 0.06, "slab_gap_eV": 3.653, "highest_filled_state_shares": {"O": 0.95, "Si": 0.0, "Hf": 0.05, "Lu": 0.0, "Ge": 0.0}, "lowest_empty_state_shares": {"O": 0.67, "Si": 0.14, "Hf": 0.03, "Lu": 0.1, "Ge": 0.06}, "threshold_shift_V": -1.918, "largest_force_left_eV_per_angstrom": 0.482, "dopants": {"Ge": {"effective_coordination_number": 3.94, "oxygen_bond_angstrom": 1.742, "share_of_its_oxygens_on_Si": 0.5, "share_of_its_oxygens_on_Hf": 0.25}, "Lu": {"effective_coordination_number": 4.85, "oxygen_bond_angstrom": 2.173, "share_of_its_oxygens_on_Si": 0.55, "share_of_its_oxygens_on_Hf": 0.5}}, "Si_O_Si_bridges": 40, "oxygens_on_one_Si": 17, "O_O_bonds": 0}, "structure_from_the_learned_potentials": {"cell_angstrom": [10.5, 10.5, 29.0], "elements": "O O Si O Si O O O O O Si Si O O O O O O O Si O O Si O O O O O Si O O O O Si O Si O Si O O Si O O O Si O O O Si O Si Si Si Si Si O O O O O O O O O Si Si Si Si O Si O Si Hf O O O Hf Hf O O O O O O Hf Hf O O O O O O O O O O O O O O O Hf Hf O O Hf Hf O O Hf Hf O O O Hf O O Hf Hf Hf O Hf O O O O O Hf O O Hf Hf O Hf O O O O Hf Hf O O Hf Hf Lu Lu Lu O O O O Lu O Ge Ge O O O Lu O Lu O O O O", "tags": "000100110111100000111011001101010000010101100100101111111100111110000000112212212121222121111221222222112111122221221122112121122211211112121112111111111111111111111", "positions_angstrom": [[3.497, 2.172, 6.206], [4.709, 10.22, 8.532], [0.591, 2.062, 8.567], [7.48, 2.607, 9.188], [2.102, 1.363, 6.216], [1.678, 7.81, 5.108], [0.945, 1.684, 10.112], [3.247, 2.607, 10.535], [9.574, 1.588, 8.224], [8.828, 0.874, 10.533], [6.894, 4.01, 9.649], [9.242, 4.979, 11.278], [5.524, 3.741, 10.513], [1.025, 2.388, 5.55], [9.637, 4.157, 6.298], [4.038, 8.484, 5.76], [7.383, 0.137, 8.175], [5.687, 0.768, 6.366], [5.476, 8.8, 10.49], [4.24, 3.353, 9.546], [9.966, 6.048, 10.289], [10.448, 8.305, 8.841], [4.633, 10.159, 10.12], [7.715, 4.855, 10.728], [1.365, 6.654, 7.488], [8.922, 6.267, 7.919], [7.982, 7.794, 9.805], [2.294, 7.386, 9.688], [2.509, 8.99, 5.866], [9.621, 1.399, 13.128], [2.26, 10.498, 5.34], [3.098, 10.445, 10.534], [4.19, 7.248, 8.136], [8.236, 1.189, 9.043], [9.948, 6.637, 5.573], [6.011, 10.142, 7.507], [7.526, 5.428, 5.879], [3.64, 6.457, 9.478], [5.747, 3.474, 6.28], [5.46, 0.576, 16.039], [4.978, 2.168, 6.82], [9.293, 5.511, 12.769], [2.92, 4.359, 15.313], [4.911, 2.234, 8.463], [9.001, 5.64, 6.427], [7.653, 9.478, 11.766], [5.216, 6.1, 6.24], [1.629, 1.094, 7.764], [4.056, 3.126, 15.553], [0.963, 3.523, 7.927], [5.05, 6.741, 12.425], [9.348, 7.125, 9.211], [4.628, 7.682, 17.888], [2.308, 1.342, 10.969], [6.959, 8.258, 10.961], [3.648, 4.826, 9.081], [4.286, 6.499, 10.982], [2.016, 1.296, 12.514], [6.573, 4.87, 8.333], [2.074, 9.091, 7.418], [5.395, 7.579, 16.315], [5.55, 0.82, 10.81], [3.424, 2.132, 16.64], [3.583, 6.425, 17.43], [9.071, 1.979, 11.752], [6.244, 4.941, 6.726], [4.938, 7.596, 6.768], [1.471, 7.997, 8.414], [6.199, 8.6, 7.04], [1.042, 6.544, 5.889], [1.518, 5.007, 5.605], [0.704, 3.779, 6.325], [7.98, 6.551, 18.536], [5.293, 4.138, 16.009], [6.324, 6.507, 22.077], [9.824, 3.984, 21.887], [6.097, 3.975, 19.751], [8.073, 5.391, 22.369], [8.069, 9.27, 23.823], [9.083, 4.856, 17.876], [6.324, 3.982, 21.885], [8.105, 5.37, 20.223], [2.823, 6.506, 22.079], [7.839, 9.723, 15.552], [4.573, 5.392, 22.369], [1.072, 0.144, 22.355], [8.076, 6.832, 23.889], [7.935, 2.901, 19.824], [9.822, 1.263, 22.069], [0.554, 5.549, 15.456], [1.753, 4.527, 17.971], [6.51, 5.073, 18.102], [6.673, 0.124, 18.321], [4.571, 9.271, 23.827], [4.573, 6.831, 23.892], [0.928, 5.252, 20.241], [6.32, 9.234, 21.874], [4.571, 4.018, 23.838], [9.823, 6.509, 22.067], [4.571, 1.576, 23.884], [9.824, 9.237, 21.872], [6.324, 7.981, 23.46], [10.086, 8.939, 19.669], [3.877, 7.598, 19.513], [2.823, 9.232, 21.873], [7.394, 4.185, 16.49], [9.781, 4.114, 19.656], [2.719, 0.597, 18.568], [9.825, 10.34, 18.089], [1.072, 5.392, 22.368], [9.824, 7.979, 23.454], [1.074, 4.018, 23.84], [1.072, 1.575, 23.886], [4.394, 5.086, 20.151], [2.823, 7.98, 23.46], [2.822, 1.258, 22.068], [10.25, 2.345, 18.862], [6.553, 9.288, 19.808], [9.823, 2.725, 23.467], [6.323, 2.724, 23.466], [4.087, 9.23, 17.734], [8.366, 1.324, 18.739], [8.072, 4.017, 23.842], [8.212, 10.484, 20.285], [2.821, 3.982, 21.884], [1.0, 10.287, 20.28], [0.579, 0.029, 15.769], [4.571, 0.142, 22.353], [1.068, 6.83, 23.889], [6.322, 1.259, 22.071], [9.597, 9.191, 16.233], [4.646, 0.845, 17.901], [8.072, 1.575, 23.888], [2.811, 9.386, 19.698], [9.396, 7.783, 17.652], [4.701, 10.265, 20.171], [8.264, 7.997, 19.948], [1.072, 9.27, 23.826], [9.483, 6.238, 14.591], [8.073, 0.145, 22.354], [7.877, 5.936, 15.667], [1.316, 7.888, 19.338], [2.661, 5.916, 19.304], [2.823, 2.724, 23.463], [5.874, 3.457, 13.005], [0.878, 1.393, 14.214], [4.385, 6.047, 15.343], [6.175, 7.665, 18.604], [7.31, 3.334, 14.565], [5.054, 5.349, 13.258], [4.588, 7.754, 13.626], [7.271, 1.28, 15.207], [7.988, 2.27, 16.943], [1.418, 4.33, 16.303], [6.746, 0.443, 12.01], [7.431, 2.121, 12.077], [6.114, 0.301, 13.575], [6.604, 7.089, 12.01], [1.072, 1.314, 17.562], [4.408, 2.552, 14.099], [5.72, 9.212, 15.067], [0.751, 2.764, 15.874], [9.927, 8.084, 14.624], [5.313, 2.475, 18.847], [9.706, 3.399, 11.267]]}, "structure_after_r2SCAN": {"cell_angstrom": [10.5, 10.5, 29.0], "elements": "O O Si O Si O O O O O Si Si O O O O O O O Si O O Si O O O O O Si O O O O Si O Si O Si O O Si O O O Si O O O Si O Si Si Si Si Si O O O O O O O O O Si Si Si Si O Si O Si Hf O O O Hf Hf O O O O O O Hf Hf O O O O O O O O O O O O O O O Hf Hf O O Hf Hf O O Hf Hf O O O Hf O O Hf Hf Hf O Hf O O O O O Hf O O Hf Hf O Hf O O O O Hf Hf O O Hf Hf Lu Lu Lu O O O O Lu O Ge Ge O O O Lu O Lu O O O O", "tags": "000100110111100000111011001101010000010101100100101111111100111110000000112212212121222121111221222222112111122221221122112121122211211112121112111111111111111111111", "positions_angstrom": [[3.497, 2.172, 6.206], [4.709, 10.22, 8.532], [0.591, 2.062, 8.567], [7.482, 2.613, 9.17], [2.102, 1.363, 6.216], [1.678, 7.81, 5.108], [0.952, 1.675, 10.099], [3.24, 2.596, 10.546], [9.574, 1.588, 8.224], [8.81, 0.877, 10.532], [6.892, 4.007, 9.647], [9.239, 4.958, 11.275], [5.51, 3.743, 10.487], [1.025, 2.388, 5.55], [9.637, 4.157, 6.298], [4.038, 8.484, 5.76], [7.383, 0.137, 8.175], [5.687, 0.768, 6.366], [5.489, 8.817, 10.483], [4.218, 3.341, 9.543], [9.968, 6.02, 10.27], [10.448, 8.305, 8.841], [4.637, 10.171, 10.122], [7.708, 4.858, 10.718], [1.365, 6.654, 7.488], [8.922, 6.267, 7.919], [7.999, 7.803, 9.837], [2.287, 7.374, 9.675], [2.509, 8.99, 5.866], [9.666, 1.433, 13.129], [2.26, 10.498, 5.34], [3.103, 10.445, 10.533], [4.19, 7.248, 8.136], [8.236, 1.189, 9.043], [9.948, 6.637, 5.573], [6.011, 10.142, 7.507], [7.526, 5.428, 5.879], [3.626, 6.442, 9.457], [5.747, 3.474, 6.28], [5.248, 0.955, 15.923], [4.978, 2.168, 6.82], [9.31, 5.494, 12.758], [2.555, 4.356, 15.11], [4.911, 2.234, 8.463], [9.001, 5.64, 6.427], [7.634, 9.494, 11.804], [5.216, 6.1, 6.24], [1.629, 1.094, 7.764], [3.747, 3.152, 15.343], [0.963, 3.523, 7.927], [4.992, 6.804, 12.391], [9.35, 7.12, 9.225], [4.264, 7.814, 17.611], [2.291, 1.327, 10.993], [6.962, 8.272, 10.99], [3.628, 4.81, 9.057], [4.299, 6.51, 10.923], [1.96, 1.241, 12.52], [6.573, 4.87, 8.333], [2.074, 9.091, 7.418], [5.238, 7.444, 16.167], [5.571, 0.838, 10.767], [2.968, 2.083, 16.279], [3.148, 6.612, 17.183], [9.057, 1.963, 11.772], [6.244, 4.941, 6.726], [4.938, 7.596, 6.768], [1.471, 7.997, 8.414], [6.199, 8.6, 7.04], [1.042, 6.544, 5.889], [1.518, 5.007, 5.605], [0.704, 3.779, 6.325], [7.515, 6.699, 18.463], [4.916, 4.174, 15.902], [5.826, 6.69, 21.979], [9.326, 4.167, 21.789], [5.571, 4.122, 19.622], [7.576, 5.574, 22.271], [7.572, 9.454, 23.725], [8.65, 5.012, 17.828], [5.826, 4.165, 21.787], [7.624, 5.547, 20.14], [2.326, 6.689, 21.981], [7.492, 9.81, 15.601], [4.075, 5.575, 22.271], [0.574, 0.327, 22.257], [7.579, 7.015, 23.791], [7.389, 3.066, 19.722], [9.325, 1.446, 21.971], [0.295, 5.721, 15.588], [1.593, 4.545, 17.905], [6.07, 5.197, 17.993], [6.204, 0.32, 18.266], [4.073, 9.454, 23.729], [4.076, 7.014, 23.794], [0.465, 5.418, 20.094], [5.823, 9.418, 21.776], [4.074, 4.201, 23.74], [9.326, 6.692, 21.969], [4.074, 1.759, 23.786], [9.326, 9.421, 21.774], [5.826, 8.164, 23.362], [9.579, 9.096, 19.603], [3.367, 7.891, 19.144], [2.326, 9.415, 21.775], [7.026, 4.305, 16.412], [9.292, 4.277, 19.62], [2.317, 0.528, 18.313], [9.348, 10.491, 18.016], [0.575, 5.575, 22.27], [9.326, 8.162, 23.356], [0.576, 4.201, 23.742], [0.575, 1.758, 23.788], [3.915, 5.344, 20.031], [2.326, 8.164, 23.362], [2.325, 1.442, 21.97], [9.779, 2.504, 18.874], [6.069, 9.444, 19.713], [9.326, 2.908, 23.369], [5.825, 2.907, 23.368], [4.016, 9.377, 17.112], [7.91, 1.492, 18.687], [7.574, 4.2, 23.744], [7.733, 10.63, 20.199], [2.324, 4.165, 21.786], [0.5, 10.512, 20.155], [0.239, 0.122, 15.769], [4.074, 0.326, 22.255], [0.571, 7.014, 23.791], [5.825, 1.442, 21.973], [9.267, 9.274, 16.184], [4.244, 0.973, 17.704], [7.575, 1.759, 23.79], [2.286, 9.552, 19.675], [9.007, 7.915, 17.653], [4.202, 10.382, 20.026], [7.765, 8.159, 19.872], [0.574, 9.453, 23.728], [9.271, 6.3, 14.559], [7.575, 0.328, 22.256], [7.63, 5.983, 15.543], [0.823, 8.055, 19.338], [2.211, 6.099, 19.133], [2.325, 2.908, 23.365], [5.701, 3.496, 12.875], [0.892, 1.469, 14.314], [4.015, 6.098, 15.171], [5.717, 7.816, 18.512], [7.032, 3.452, 14.488], [4.925, 5.403, 13.196], [4.437, 7.84, 13.505], [7.102, 1.393, 15.104], [7.654, 2.416, 16.874], [1.155, 4.384, 16.253], [6.688, 0.435, 12.044], [7.42, 2.082, 12.154], [5.903, 0.29, 13.534], [6.57, 7.091, 12.011], [0.582, 1.392, 17.599], [4.136, 2.667, 13.869], [5.34, 9.368, 15.207], [0.345, 2.872, 15.9], [9.606, 8.164, 14.584], [4.725, 2.653, 18.705], [9.676, 3.379, 11.234]]}, "run_times": ["melt and quench of 2 cells with the learned potential PET-MAD, 64 runs (165 atoms): 2,014 to 6,081 s each on 4 vCPUs (AMD EPYC, Intel Xeon).", "r²SCAN relaxation, 128 runs (165 atoms): 111 to 1,196 s each on 16 vCPUs (AMD EPYC, Intel Xeon).", "HSE06 single point, 4 runs (165 atoms): 721 to 975 s each on 16 vCPUs (AMD EPYC, Intel Xeon)."]}